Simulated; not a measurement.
{"formula": "Na2CaV4O12", "space_group": "P4/nbm", "property": "lattice thermal conductivity", "of": {"temperature_K": 300}, "method": {"name": "the phonons' Boltzmann equation with three-phonon, four-phonon and isotope scattering, and wave-like tunnelling between branches, on forces from r²SCAN", "program": "The DFT code, phono3py 4.13 and FourPhonon 1.3, with our own scripts for the force constants", "known_error": "In our test of r²SCAN near 300 K on 44 crystals that are bonded in three dimensions, it lay typically 13% above single crystals' measured values and 50% above polycrystals', and one in ten was off by a factor of 2."}, "notes": ["The crystal is taken as perfectly ordered, and any mixing of its elements on one kind of site, as in a solid solution, would usually lower the conductivity, and greatly if their masses differ widely.", "The conductivity is a mean over directions, for the perfect lattice as it is at 0 K, whether or not that survives to this temperature.", "The force constants were fitted to the forces in 38 randomly displaced supercells, with Born charges found by perturbation theory with r²SCAN.", "The strongest bonds set the cubic forces' share, which says little of a loosely held atom.", "The carriers' medians are weighted by the heat that each mode carries, and that of the free path needn't be the product of the other two. These medians follow whichever modes still carry the heat, so more scattering can raise them.", "Branches are counted from the lowest at each wavevector.", "The phonons' mesh has 81 wavevectors, and a listed mode's share of the heat is that of all its equivalent wavevectors together. The modes nearest Γ also stand for the longer waves that the mesh misses, so their shares, and those of the lowest frequencies, depend on the mesh. The four-phonon rates are sampled at random, so the lifetime and share of a mode that is scattered mostly that way can be far off.", "Tunnelling between branches is in the conductivity, and is left out of the shares of the heat and of the medians.", "An element's sites are numbered in the order in which the structure lists them.", "Wavevectors q are in the reciprocal axes of the conventional cell.", "The remaining notes are on the crystal's structure and ground state.", "In a chromate or an alkali metal's vanadate, the gap in r²SCAN can be too wide, as four were by 15 to 23% in our tests."], "structure": {"origin_choice": 2, "cell": {"a": 10.351, "c": 4.943}, "sites": [["Na", "4e", 0, 0, 0], ["Ca", "2a", 0.25, 0.25, 0], ["V", "8l", 0.527, 0.25, 0.5], ["O", "8m", 0.1291, 0.8709, 0.3502], ["O", "16n", 0.0604, 0.1834, 0.2594]], "relaxed_in": "r²SCAN", "starting_structure": "a calculated one from the Materials Project"}, "values": {"conductivity_W_per_m_K": 2.1, "conductivity_by_axis_W_per_m_K": {"a": 2.1, "b": 2.1, "c": 2.1}, "isotopically_pure_conductivity_W_per_m_K": 2.1, "conductivity_in_100_nm_grains_W_per_m_K": 1.9, "frequency_below_which_heat_is_carried_in_100_nm_grains_cm-1": {"50%": 66, "90%": 259}, "percent_of_heat_by_the_lowest_three_branches_in_100_nm_grains": 47, "lattice_thermal_diffusivity_mm2_per_s": 0.96, "isochoric_heat_capacity_MJ_per_m3_K": 2.21, "heat_carriers": {"median_free_path_nm": 12, "median_speed_km_per_s": 2.7, "median_lifetime_ps": 4.5, "percent_of_heat_capacity_that_carries_half_the_heat": 1.2}, "frequency_below_which_heat_is_carried_cm-1": {"50%": 58, "90%": 243}, "percent_of_heat_by_frequency_cm-1": {"0 to 50": 32, "50 to 100": 44, "100 to 150": 6, "150 to 200": 5, "200 to 250": 3, "250 to 300": 3, "300 to 350": 2, "350 to 400": 1, "over 400": 4}, "percent_of_heat_by_branch": {"1": 19, "2": 21, "3": 11, "4": 14, "5": 5, "6": 3, "7 to 114": 27}, "modes_that_carry_the_most_heat": [{"branch": 4, "at": "q = (1/3, 0, 0)", "equivalent_wavevectors": 4, "frequency_cm-1": 58, "speed_km_per_s": 5.0, "lifetime_ps": 5.6, "percent_of_heat": 7.7}, {"branch": 1, "at": "q = (1/3, 0, 1/9)", "equivalent_wavevectors": 8, "frequency_cm-1": 38, "speed_km_per_s": 2.7, "lifetime_ps": 11, "percent_of_heat": 6.6}, {"branch": 2, "at": "q = (1/3, 0, 1/9)", "equivalent_wavevectors": 8, "frequency_cm-1": 41, "speed_km_per_s": 3.1, "lifetime_ps": 6.8, "percent_of_heat": 5.6}, {"branch": 3, "at": "q = (0, 0, 1/9)", "equivalent_wavevectors": 2, "frequency_cm-1": 37, "speed_km_per_s": 4.6, "lifetime_ps": 17, "percent_of_heat": 5.5}, {"branch": 4, "at": "q = (1/3, 0, 1/9)", "equivalent_wavevectors": 8, "frequency_cm-1": 66, "speed_km_per_s": 3.8, "lifetime_ps": 3.8, "percent_of_heat": 4.6}, {"branch": 2, "at": "q = (1/3, 1/3, 1/9)", "equivalent_wavevectors": 8, "frequency_cm-1": 51, "speed_km_per_s": 3.0, "lifetime_ps": 6.8, "percent_of_heat": 4.4}, {"branch": 2, "at": "q = (1/3, 0, 0)", "equivalent_wavevectors": 4, "frequency_cm-1": 33, "speed_km_per_s": 3.1, "lifetime_ps": 6.8, "percent_of_heat": 3.5}, {"branch": 1, "at": "q = (1/3, 0, 2/9)", "equivalent_wavevectors": 8, "frequency_cm-1": 49, "speed_km_per_s": 2.1, "lifetime_ps": 9.1, "percent_of_heat": 2.5}], "heat_capacity_weighted_anharmonic_linewidth_percent_of_frequency": 3.8, "cubic_forces_at_classical_thermal_displacements_percent_of_harmonic": 15, "four_phonon_percent_of_heat_carrying_phonons_scattering": 16, "tunnelling_percent_of_conductivity": 26}, "ground_state": {"method": "r²SCAN", "program": "dft", "energy_above_hull_meV_per_atom": 0, "magnetic_order": "none"}, "notes_on_the_results": {"notes": ["The conductivity would be 18% higher without four-phonon scattering, and unchanged in the relaxation-time approximation.", "Our own correction for the longest sound waves, which phono3py's mesh samples poorly, gives 13% of the conductivity.", "The grains' walls are taken to scatter every phonon. The conductivity in grains includes 0.56 W/(m K) of tunnelling, which was calculated again with the walls' scattering added to the modes' widths.", "Tunnelling isn't calculated again for the mean values without four-phonon scattering and with one isotope of each element, but is held at 0.56 W/(m K).", "By the fitted force constants, the lowest optical mode at Γ is 51 cm⁻¹, with 68% of its kinetic energy on O (62% on O2) and 24% on V; and the lowest mode of the waves that double the cell, at X, is 44 cm⁻¹, with 46% of its kinetic energy on O (33% on O2 and 13% on O1) and 38% on V. A mode can be low because its atoms are heavy, so these shares needn't show which atom is held most loosely.", "A separate calculation of its harmonic spectrum, by frozen waves, found no imaginary mode at its own wavevectors."]}, "run_times": {"this_property": ["Drawing of randomly displaced supercells: 2 s on 4 vCPUs (Intel Xeon).", "r²SCAN single point, 42 runs: from 11 s (114 atoms, 4 k-points) to 50 s (190 atoms, 4 k-points) on 16 vCPUs (AMD EPYC), summing to 19 min.", "r²SCAN DFPT permittivity and Born charges with their ground state (38 atoms, 24 k-points, further k-points of its own for the field's response): 23 s on 16 vCPUs (AMD EPYC).", "phono3py and FourPhonon, phonon Boltzmann transport with three-phonon scattering and randomly sampled four-phonon processes, after a fit of force constants to given forces (38 atoms, 81 three-phonon q-points): 3.5 min on 16 vCPUs (AMD EPYC).", "Together these used 6.0 vCPU-hours."]}}